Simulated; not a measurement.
{"formula": "Mg2CuIn8", "space_group": "P4/mmm", "property": "Bader charges", "method": {"name": "r²SCAN, with Bader's analysis of the density", "program": "our DFT code", "known_error": "In our tests on over 100 crystals, our DFT code's and VASP's mean charges of an element differed by 0.01 e in the median, and by about 0.3 e at most, in perchlorates, where our DFT code's match a calculation with all the electrons."}, "notes": ["Sites are numbered by element in the order of the structure's list, and are given only where an element's atoms differ by 0.05 e or more.", "A Bader charge is not an oxidation state: in a salt it's usually smaller, and in an alloy it also counts how the atoms share the space.", "Our own script averages the atoms' charges, and gives any maximum of the density on a bond between two like atoms of a non-metal or metalloid to those atoms.", "Electrons between the atoms, as in an electride, count as an atom's unless the density has a maximum there."], "values": {"mean_charges_e": {"Mg": 1.44, "Cu": -0.35, "In": -0.32}, "charges_of_unlike_sites_e": {"In1": -0.44, "In2": -0.61, "In3": -0.11}, "mean_basin_volumes_Å3": {"Mg": 8.4, "Cu": 16.5, "In": 28.0}}, "structure": {"cell": {"a": 4.518, "c": 12.605}, "sites": [["Mg", "2g", 0, 0, 0.3156], ["Cu", "1a", 0, 0, 0], ["In", "2e", 0, 0.5, 0.5], ["In", "2h", 0.5, 0.5, 0.3067], ["In", "4i", 0, 0.5, 0.126]], "relaxed_in": "r²SCAN", "starting_structure": "a calculated one from the Alexandria database"}, "ground_state": {"method": "r²SCAN", "program": "our DFT code", "energy_above_hull_meV_per_atom": 44, "magnetic_order": "none"}, "run_times": {"this_property": ["Our DFT code, r²SCAN single point with Bader charges (11 atoms, 324 k-points): 31 s on 4 vCPUs (AMD EPYC)."]}}